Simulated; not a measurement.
{"formula": "Au5In4Ge", "space_group": "P1", "property": "Mössbauer parameters", "of": {"nucleus": "197Au"}, "method": {"name": "r²SCAN", "program": "dft", "known_error": "Those of linear gold(I) were 11 to 38% too small, and those of square-planar gold(III) up to 1.9 mm/s off, most of all where the measured one is near zero."}, "notes": ["Spin–orbit coupling is left out, which can move the gradients at and beside Au and In. In our tests it moved some heavy elements' by next to nothing, and Bi's in Bi₂Se₃ by over half.", "Where the asymmetry is near 1, the signs and Vzz's axis say little.", "The line was fitted to shifts from −1.47 to +2.45 mm/s, so one outside that range may be further off."], "caution": "The crystal's structure or ground state is in some doubt; see the notes after the results.", "structure": {"cell": {"a": 5.503, "b": 6.916, "c": 6.639, "alpha": 87.9, "beta": 109.36, "gamma": 115.55}, "sites": [["Au", "1a", 0, 0, 0], ["Au", "1a", 0.1982, 0.6949, 0.532], ["Au", "1a", 0.3343, 0.5141, 0.1988], ["Au", "1a", 0.729, 0.3134, 0.8903], ["Au", "1a", 0.8893, 1.1799, 0.3337], ["In", "1a", 0.2143, 0.3531, 0.7684], ["In", "1a", 0.4077, 0.8774, 0.961], ["In", "1a", 0.4374, 0.1612, 0.4447], ["In", "1a", 0.7735, 0.8108, 0.5661], ["Ge", "1a", 0.8337, 0.631, 0.1514]], "relaxed_in": "r²SCAN", "starting_structure": "a calculated one from the Alexandria database"}, "values": {"sites": {"Au1": {"isomer_shift_mm_per_s": null, "quadrupole_splitting_mm_per_s": 1.52, "Vzz_1e21_V_per_m2": 13.7, "asymmetry": 0.53, "Vzz_axis": "at 82° to its shortest bond (to Ge)"}, "Au2": {"isomer_shift_mm_per_s": null, "quadrupole_splitting_mm_per_s": -1.84, "Vzz_1e21_V_per_m2": -15.5, "asymmetry": 0.87, "Vzz_axis": "at 17° to its shortest bond (to Ge)"}, "Au3": {"isomer_shift_mm_per_s": null, "quadrupole_splitting_mm_per_s": -1.07, "Vzz_1e21_V_per_m2": -9.3, "asymmetry": 0.73, "Vzz_axis": "at 21° to its shortest bond (to Ge)"}, "Au4": {"isomer_shift_mm_per_s": null, "quadrupole_splitting_mm_per_s": 1.52, "Vzz_1e21_V_per_m2": 14.3, "asymmetry": 0.21, "Vzz_axis": "at 87° to its shortest bond (to Ge)"}, "Au5": {"isomer_shift_mm_per_s": null, "quadrupole_splitting_mm_per_s": -1.13, "Vzz_1e21_V_per_m2": -9.56, "asymmetry": 0.86, "Vzz_axis": "at 29° to its shortest bond (to In)"}}}, "ground_state": {"method": "r²SCAN", "program": "dft", "energy_above_hull_meV_per_atom": 62, "magnetic_order": "none"}, "notes_on_the_results": {"notes": ["The parameters are for atoms at rest. Velocities are for the γ ray of 77.3 keV. The splitting has the sign of eQVzz, for the ground level's tabulated quadrupole moment Q of +547 mb (Stone, IAEA, INDC(NDS)-0833, 2021). A site's number counts its element's sites in the structure's order.", "At Au1 the isomer shift comes out as +3.60 mm/s.", "At Au2 the isomer shift comes out as +4.26 mm/s.", "At Au3 the isomer shift comes out as +2.95 mm/s.", "At Au4 the isomer shift comes out as +3.60 mm/s.", "At Au5 the isomer shift comes out as +3.35 mm/s.", "By Löwdin's projections in the DFT code, Au1's d orbitals hold 9.63 electrons, and dxy + dx²−y² − (dxz + dyz)/2 − dz² is −0.04, with z along the axis of Vzz; Au2's d orbitals hold 9.62 electrons, and dxy + dx²−y² − (dxz + dyz)/2 − dz² is +0.06, with z along the axis of Vzz; Au4's d orbitals hold 9.66 electrons, and dxy + dx²−y² − (dxz + dyz)/2 − dz² is −0.07, with z along the axis of Vzz. These counts move charge from anions to cations, so they compare only between sites with like neighbours, and to about 0.03 electron. A positive imbalance makes Vzz more positive, but uneven p orbitals, which aren't counted, often outweigh it.", "The isomer shift is against a source in Pt, from the density at the nucleus by a straight line that is fitted to the measured shifts of 12 sites. It misses those by nearly a fifth of their range, so the shift isn't given as a value.", "The remaining notes are on the crystal's structure and ground state.", "The crystal's relaxation moved far from the starting structure."]}, "run_times": {"this_property": ["r²SCAN single point with electric field gradients (10 atoms, 1,950 k-points): 6.0 min on 16 vCPUs (Intel Xeon).", "r²SCAN single point with electric field gradients on a coarser k-mesh as a check (10 atoms, 960 k-points): 76 s on 16 vCPUs (Intel Xeon).", "r²SCAN single point (10 atoms, 432 k-points): 58 s on 16 vCPUs (AMD EPYC).", "Together these used 2.2 vCPU-hours."]}}